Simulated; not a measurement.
{"title": "The residual resistivity of W (bcc) with H between the sites, 6.0 for each 100 of all its sites", "composition, at.%": {"W": 94.3, "H": 5.7}, "the perfect crystal": "W (bcc), Im-3m (229)", "series": ["The residual resistivity of W (bcc) with H between the sites", "The residual resistivity of W (bcc) with defects, about 6 for each 100 of all the crystal's sites", "The residual resistivity of conductors with H between the sites, about 6 for each 100 of all the crystal's sites"], "method": "The Kubo–Greenwood formula, summed by our own script on the levels and velocities of plane-wave PAW DFT in VASP 6.6.1, in r²SCAN, PBEsol and LDA, all on structures that PBEsol relaxed at 400 eV on 2×2×2 k-points. Each method has one self-consistent run on each cell, on 8 other inequivalent k-points, at 400 eV, with a Gaussian smearing of 0.1 eV and the PBE PAW datasets H and W. The runs have no spin, and no moments were tried. A periodic cell conducts perfectly by itself, so each one's conductivity, as a mean over directions, was summed with an added scattering rate η of 0.1 to 0.5 eV (a Lorentzian's half width), and fitted to 1/(ρ + aη) + cη. The result is the cells' mean ρ, and the extrapolation is our own. The atoms are at rest, so it leaves out phonons, as well as grain boundaries, surfaces, spin–orbit coupling and localisation beyond the cell.", "structures found by": "Three supercells of different shapes each had 200 W sites. In each, 12 H atoms were put at random, but at least 2.1 Å apart, on images of one place. That place is the lowest that the learned potential PET-MAD found for a lone one, by relaxing it from 3 holes and points between neighbours. Each cell was shaken and relaxed on PET-MAD, and PBEsol then relaxed its atoms and its cell. The disorder is frozen in, and wasn't annealed. We didn't calculate whether the crystal would hold so much, or would hold it in this form, so a real film may instead have other defects, clusters or a second phase.", "our tests": "We compared about 680 of our results with about 3 defects for each 100 sites, in PBEsol, with the dilute limit by another method and program, which they needn't match exactly. In hosts with ample carriers, about 530 defects with no spin gave a median of 0.99 times that limit, with four fifths between 0.78 and 1.22 times, and all between 0.3 and 2.5. Another 70 weak scatterers, whose limit is under 5 µΩ·cm, gave 0.8 to 2.3 times, and 34 that were run with spin 0.2 to 1.9. In semimetals and other hosts with few carriers, 46 gave 0.1 to 3.3 times. That leaves out the cases that we call unresolved and ten whose guests lay in another place, and no larger amount was compared. The functionals share these errors, so their spread is no bound on them.", "lab check": "This method narrowly passed its lab check on crystals. r²SCAN (or PBEsol, for three with moments) was off by a factor of 1.32 on average, where our limit for passing is 1.35, against the measured residual resistivities of 21 crystals with 2 to 26% of vacancies or solutes. It gave 0.6 to 1.3 times the measured value, but 3.5 times for one nitride whose perfect crystal is unstable. It put in the right order all ten pairs that differ only in amount, and whose measured values differ by over 20%. None had interstitials or exchanged atoms, and none was of NiAl, TiN, Ru, Mo, Rh or Ir.", "doubts": ["Some of these results are doubtful; see the notes after them."], "results": {"r²SCAN": {"the residual resistivity, in µΩ·cm": 4.4, "the same from each cell alone, µΩ·cm": [4.8, 4.3, 4.2], "the same from η of 0.2 to 0.6 eV, µΩ·cm": 5.3, "the same for the perfect crystal, which should give zero, µΩ·cm": 0.1, "states at the Fermi level, per eV and atom": 0.44, "the perfect crystal's states there": 0.4}, "PBEsol": {"the residual resistivity, in µΩ·cm": 4.3, "the same from each cell alone, µΩ·cm": [4.8, 4.4, 3.8], "the same from η of 0.2 to 0.6 eV, µΩ·cm": 5.2, "the same for the perfect crystal, which should give zero, µΩ·cm": 0.1, "states at the Fermi level, per eV and atom": 0.5, "the perfect crystal's states there": 0.44}, "LDA": {"the residual resistivity, in µΩ·cm": 4.4, "the same from each cell alone, µΩ·cm": [4.9, 4.3, 3.9], "the same from η of 0.2 to 0.6 eV, µΩ·cm": 5.1, "the same for the perfect crystal, which should give zero, µΩ·cm": 0.1, "states at the Fermi level, per eV and atom": 0.52, "the perfect crystal's states there": 0.45}}, "the methods' range, as % of their mean": 2, "the resistivity over the number of defects for each 100 of all the sites, µΩ·cm": {"r²SCAN": 0.73, "PBEsol": 0.72, "LDA": 0.73}, "each element's rough share of the states at the Fermi level within the atoms' spheres, in r²SCAN, %": {"W": 100, "H": 0}, "the relaxed cells, in PBEsol": {"density, g/cm³": 19.4, "the perfect crystal's density, g/cm³": 19.7, "swelling over the perfect crystal with as many sites, % by volume (unsure by 0.5 points or more)": 1.1, "a guest's mean number of host atoms within 1.25 times its distance from the second nearest": {"W": 4.0}, "the largest principal strain of any cell against the perfect crystal, at equal volumes, % (unsure by up to 2 points)": 0.1, "rms move of the atoms from their sites, Å": 0.04, "shortest and typical distance from an atom of the first element to the nearest of the second, Å": {"H–H": [2.86, 3.72], "H–W": [1.81, 1.83], "W–W": [2.64, 2.7]}}, "the first cell": {"vectors, Å": [[-3.154, -6.303, -12.621], [3.154, -12.609, 6.312], [-14.212, -1.578, 4.738]], "atoms, Å": [["H", -4.78, -11.75, 0.0], ["H", -3.15, -8.68, -11.04], ["H", -3.16, -7.88, 2.37], ["H", -14.2, -10.27, -3.15], ["H", -9.46, -1.58, 2.37], ["H", -7.89, -5.53, 3.16], ["H", -11.05, -7.08, 0.0], ["H", -12.63, -3.97, -1.58], ["H", -1.56, -12.64, -0.78], ["H", -0.74, -9.43, -1.57], ["H", -2.37, -7.88, -6.31], ["H", -11.84, -15.76, -4.73], ["W", -9.46, -18.86, -3.11], ["W", -7.89, -17.34, -4.73], ["W", -6.32, -15.76, -6.3], ["W", -6.31, -18.91, -3.15], ["W", -4.74, -17.34, -4.73], ["W", -3.16, -15.76, -6.31], ["W", -1.58, -14.18, -7.88], ["W", -1.59, -17.33, -4.73], ["W", -14.22, -14.19, -4.72], ["W", -12.63, -12.62, -6.32], ["W", -14.22, -17.34, -1.56], ["W", -12.66, -15.76, -3.09], ["W", -11.02, -14.13, -4.72], ["W", -9.46, -12.6, -6.31], ["W", -7.89, -11.02, -7.87], ["W", -6.31, -9.45, -9.46], ["W", -4.79, -7.85, -11.04], ["W", -12.63, -18.91, 0.0], ["W", -11.05, -17.33, -1.56], ["W", -9.47, -15.76, -3.14], ["W", -7.89, -14.19, -4.73], ["W", -6.32, -12.61, -6.3], ["W", -4.75, -11.04, -7.88], ["W", -3.16, -9.5, -9.41], ["W", -7.89, -17.33, -1.56], ["W", -6.32, -15.76, -3.15], ["W", -4.74, -14.19, -4.73], ["W", -3.16, -12.62, -6.3], ["W", -1.58, -11.05, -7.88], ["W", -4.74, -17.33, -1.57], ["W", -3.17, -15.77, -3.16], ["W", -1.58, -14.19, -4.73], ["W", 0.0, -15.77, -3.17], ["W", -15.73, -9.42, -6.31], ["W", -14.2, -7.87, -7.88], ["W", -14.2, -11.08, -4.8], ["W", -12.62, -9.45, -6.3], ["W", -11.03, -7.87, -7.87], ["W", -14.22, -14.19, -1.56], ["W", -12.62, -12.62, -3.15], ["W", -11.05, -11.03, -4.73], ["W", -9.46, -9.45, -6.3], ["W", -7.89, -7.87, -7.89], ["W", -6.33, -6.29, -9.46], ["W", -12.63, -15.76, 0.01], ["W", -11.05, -14.18, -1.57], ["W", -9.46, -12.6, -3.15], ["W", -7.89, -11.03, -4.73], ["W", -6.32, -9.45, -6.31], ["W", -4.75, -7.87, -7.9], ["W", -3.17, -6.28, -9.47], ["W", -11.06, -17.34, 1.58], ["W", -9.48, -15.76, 0.01], ["W", -7.9, -14.19, -1.58], ["W", -6.33, -12.61, -3.15], ["W", -4.75, -11.04, -4.73], ["W", -3.19, -9.52, -6.3], ["W", -1.61, -7.84, -7.97], ["W", -7.89, -17.34, 1.58], ["W", -6.32, -15.76, 0.01], ["W", -4.75, -14.2, -1.59], ["W", -3.18, -12.63, -3.17], ["W", -1.59, -11.05, -4.72], ["W", -3.17, -15.76, 0.01], ["W", -1.58, -14.26, -1.62], ["W", 0.01, -12.61, -3.16], ["W", -0.01, -15.75, 0.0], ["W", -14.19, -7.86, -4.75], ["W", -12.62, -6.29, -6.3], ["W", -14.2, -11.08, -1.51], ["W", -12.57, -9.43, -3.17], ["W", -11.04, -7.87, -4.74], ["W", -9.47, -6.3, -6.31], ["W", -12.62, -12.62, 0.0], ["W", -11.05, -11.04, -1.58], ["W", -9.46, -9.46, -3.16], ["W", -7.89, -7.87, -4.74], ["W", -6.32, -6.3, -6.31], ["W", -4.75, -4.72, -7.9], ["W", -12.64, -15.77, 3.15], ["W", -11.06, -14.18, 1.57], ["W", -9.47, -12.61, 0.0], ["W", -7.9, -11.03, -1.58], ["W", -6.32, -9.45, -3.17], ["W", -4.75, -7.87, -4.73], ["W", -3.2, -6.23, -6.31], ["W", -9.48, -15.73, 3.1], ["W", -7.9, -14.19, 1.58], ["W", -6.38, -12.64, 0.0], ["W", -4.75, -10.99, -1.66], ["W", -3.18, -9.44, -3.18], ["W", -1.55, -7.87, -4.67], ["W", -6.32, -15.76, 3.16], ["W", -4.75, -14.2, 1.6], ["W", -3.18, -12.65, 0.05], ["W", -1.62, -11.02, -1.62], ["W", -14.16, -11.04, 1.52], ["W", -1.58, -14.2, 1.6], ["W", 0.07, -12.61, 0.05], ["W", 1.58, -14.19, 1.59], ["W", -15.8, -6.31, -3.16], ["W", -14.21, -7.87, -1.58], ["W", -12.63, -6.3, -3.16], ["W", -12.62, -9.46, -0.01], ["W", -11.04, -7.91, -1.64], ["W", -9.45, -6.31, -3.16], ["W", -7.89, -4.72, -4.73], ["W", -12.62, -12.62, 3.16], ["W", -11.04, -11.04, 1.58], ["W", -9.46, -9.47, 0.0], ["W", -7.89, -7.88, -1.59], ["W", -6.32, -6.3, -3.16], ["W", -4.75, -4.72, -4.73], ["W", -11.06, -14.18, 4.74], ["W", -9.48, -12.61, 3.16], ["W", -7.9, -11.03, 1.59], ["W", -6.33, -9.46, -0.01], ["W", -4.75, -7.87, -1.58], ["W", -3.18, -6.29, -3.16], ["W", -1.6, -4.73, -4.72], ["W", -9.49, -15.73, 6.37], ["W", -7.89, -14.18, 4.74], ["W", -6.33, -12.61, 3.16], ["W", -4.75, -11.0, 1.66], ["W", -3.16, -9.46, 0.0], ["W", -1.62, -7.82, -1.58], ["W", -4.73, -14.18, 4.73], ["W", -3.16, -12.61, 3.17], ["W", -1.58, -11.03, 1.59], ["W", 0.05, -9.47, 0.07], ["W", -1.58, -14.18, 4.73], ["W", 0.0, -12.61, 3.17], ["W", -12.62, -12.61, 6.34], ["W", -14.29, -4.75, -1.58], ["W", -14.2, -7.88, 1.59], ["W", -12.7, -6.28, 0.01], ["W", -10.98, -4.75, -1.59], ["W", -12.63, -9.46, 3.17], ["W", -11.05, -7.92, 1.63], ["W", -9.4, -6.29, 0.01], ["W", -7.88, -4.72, -1.59], ["W", -6.32, -3.15, -3.15], ["W", -11.05, -11.05, 4.73], ["W", -9.47, -9.47, 3.16], ["W", -7.89, -7.89, 1.58], ["W", -6.31, -6.3, -0.01], ["W", -4.74, -4.72, -1.58], ["W", -3.16, -3.15, -3.15], ["W", -11.06, -14.18, 7.91], ["W", -9.49, -12.6, 6.31], ["W", -7.9, -11.04, 4.74], ["W", -6.33, -9.46, 3.18], ["W", -4.8, -7.88, 1.54], ["W", -3.17, -6.29, 0.0], ["W", -1.59, -4.73, -1.58], ["W", -7.95, -14.18, 7.87], ["W", -6.31, -12.61, 6.3], ["W", -4.74, -11.04, 4.76], ["W", -3.15, -9.51, 3.21], ["W", -1.52, -7.87, 1.55], ["W", 0.01, -6.31, 0.0], ["W", -3.15, -12.6, 6.31], ["W", -1.57, -11.04, 4.74], ["W", 0.01, -9.46, 3.17], ["W", -0.01, -12.6, 6.31], ["W", 1.58, -11.03, 4.74], ["W", -14.23, -4.73, 1.59], ["W", -12.64, -6.31, 3.15], ["W", -11.05, -4.72, 1.58], ["W", -9.47, -3.15, -0.01], ["W", -12.62, -9.46, 6.33], ["W", -11.07, -7.89, 4.74], ["W", -9.53, -6.35, 3.16], ["W", -7.88, -4.68, 1.52], ["W", -6.3, -3.14, -0.01], ["W", -11.06, -11.04, 7.9], ["W", -9.51, -9.46, 6.26], ["W", -7.89, -7.89, 4.75], ["W", -6.25, -6.33, 3.16], ["W", -4.74, -4.72, 1.57], ["W", -3.16, -3.15, 0.0], ["W", -1.58, -1.57, -1.57], ["W", -9.48, -12.6, 9.48], ["W", -7.87, -11.1, 7.89], ["W", -6.31, -9.46, 6.31], ["W", -4.74, -7.89, 4.76], ["W", -3.16, -6.25, 3.19], ["W", -1.59, -4.74, 1.57], ["W", 0.0, -3.19, -0.06], ["W", -1.57, -7.88, 4.75], ["W", 0.0, -6.31, 3.17], ["W", -12.63, -3.15, 3.17], ["W", -12.63, -6.32, 6.31], ["W", -11.06, -4.74, 4.74], ["W", -9.48, -3.21, 3.2], ["W", -7.82, -1.57, 1.55], ["W", -7.89, -4.7, 4.8], ["W", -6.3, -3.14, 3.16], ["W", -4.73, -1.57, 1.58], ["W", 3.15, -12.6, 6.3]]}, "notes_on_the_results": {"doubts": ["In PBEsol a higher range of η moves the value by over 20%."]}, "run_times": ["relaxations with the learned potential PET-MAD, and not DFT, 5 runs (55 to 212 atoms): 16 to 27 s each on 4 vCPUs (AMD EPYC, Intel Xeon).", "PBEsol relaxation, in VASP, 4 runs (200 to 212 atoms): 775 to 4,195 s each on 32 vCPUs (AMD EPYC, Intel Xeon).", "r²SCAN single point with optical matrix elements, in VASP, 6 runs (200 to 212 atoms): 1,959 to 3,182 s each on 32 vCPUs (AMD EPYC).", "PBEsol single point with optical matrix elements, in VASP, 6 runs (200 to 212 atoms): 1,462 to 2,277 s each on 32 vCPUs (AMD EPYC, Intel Xeon).", "LDA single point with optical matrix elements, in VASP, 6 runs (200 to 212 atoms): 1,051 to 2,285 s each on 32 vCPUs (AMD EPYC, Intel Xeon)."]}